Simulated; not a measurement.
{"formula": "YPd2Pb", "space_group": "Fm-3m", "property": "relaxed structure and formation energy", "method": {"name": "r²SCAN", "program": "our DFT code", "known_error": "On alloys and other crystals with few anions or none in our tests, it missed measured formation enthalpies by 0.05 eV per atom and volumes by 1.5% on average."}, "notes": ["A learned potential took the relaxation's first steps, and DFT finished it. No distortion of lower symmetry was looked for, except any that an order of spins or orbitals brings, so the crystal may be unstable against one.", "The values with spin–orbit coupling rest on a further run, with no atom moved. All the others leave it out. In our tests on six compounds, our DFT code and VASP differed by 0.01 eV per atom on average in the coupling's effect on the formation energy.", "The hull is built from a list of measured and predicted phases of these elements, in the same method. Most of those were relaxed by a learned potential and then loosely by DFT, which in a few left the potential's cell as it was.", "In our tests the cohesive energies of 22 transition metals missed by 0.4 eV per atom on average, and a compound carries its elements' errors in proportion.", "Without spin–orbit coupling, which lowers free atoms of Tl, Pb, Bi and Po, the cohesive energy is too high.", "The states at the Fermi level are averaged over about 0.1 eV.", "The formation energy is relative to hcp Y (ferromagnetic in r²SCAN, unlike the real metal; the moments lower it by about 40 meV per atom), fcc Pd (ferromagnetic in r²SCAN, unlike the real metal; the moments lower it by about 10 meV per atom) and fcc Pb."], "values": {"formation_energy_eV_per_atom": -0.741, "energy_above_hull_meV_per_atom": 11, "cohesive_energy_eV_per_atom": 4.53, "band_gap_eV": 0.0, "states_at_fermi_level_per_eV_per_atom": 0.46, "unenhanced_sommerfeld_coefficient_mJ_per_K2_per_mol_of_atoms": 1.09, "density_g_per_cm3": 10.55, "volume_Å3_per_atom": 20.02, "magnetic_order": "none", "formation_energy_with_spin_orbit_eV_per_atom": -0.727, "band_gap_with_spin_orbit_eV": 0.0, "states_at_fermi_level_with_spin_orbit_per_eV_per_atom": 0.46, "dimensions_of_bonding": 3, "is_polar": false, "nearest_neighbours_Å": {"Pd–Pb": 2.96, "Y–Pd": 2.96}, "neighbours": {"Y": "8 Pd at 2.96 Å and 6 Pb at 3.42 Å", "Pd": "4 Y at 2.96 Å, 4 Pb at 2.96 Å and 6 Pd at 3.42 Å", "Pb": "8 Pd at 2.96 Å and 6 Y at 3.42 Å"}, "lowest_mixture_of_other_formulas": [{"formula": "YPd3", "space_group": "Pm-3m", "share_of_atoms": 0.444, "formation_energy_eV_per_atom": -0.883, "structure_is_from": "the Materials Project"}, {"formula": "YPdPb", "space_group": "P-62m", "share_of_atoms": 0.417, "formation_energy_eV_per_atom": -0.812, "structure_is_from": "the Materials Project"}, {"formula": "PdPb4", "space_group": "P4/nbm", "share_of_atoms": 0.139, "formation_energy_eV_per_atom": -0.153, "structure_is_by_analogy": true}], "energy_above_that_mixture_meV_per_atom": 11}, "measured": ["Measured at an unlisted temperature: a = 6.778 Å (Thesis, Iowa State University, 1984; COD 1523932). The relaxed volume is 2.9% larger.", "The measured Debye temperature is 198 K, from the heat capacity (quoted by Johnson, thesis, 1984).", "The measured resistivity is 74.38 μΩ cm, of which 17.93 μΩ cm remains at 5 K, at 300 K, by a four-probe measurement, on a slice of an ingot (Johnson, thesis, 1984).", "Measured: band gap 0 eV (BiF3 type, a metal, no gap).", "Measured: volume 19.46 Å³/atom (diffraction)."], "structure": {"cell": {"a": 6.842}, "sites": [["Y", "4a", 0, 0, 0], ["Pd", "8c", 0.25, 0.25, 0.25], ["Pb", "4b", 0.5, 0.5, 0.5]], "relaxed_in": "r²SCAN", "before_relaxation": {"source": "a measured one from the Crystallography Open Database", "space_group": "Fm-3m", "cell": {"a": 6.778}, "sites": [["Y", "4a", 0, 0, 0], ["Pd", "8c", 0.25, 0.25, 0.25], ["Pb", "4b", 0.5, 0.5, 0.5]]}}, "notes_on_the_results": {"notes": ["Learned potentials relaxed some other structures of this formula and put them higher, and DFT didn't calculate them. The nearest is in space group Pnma, and is estimated to lie about 85 meV per atom higher.", "The relaxed crystal is itself among the listed phases, one from the Materials Project, and the Materials Project or the COD lists a sample in its space group.", "No lower state came from starting with parallel spins."]}, "run_times": {"relaxation_and_ground_state": ["Our DFT code, r²SCAN single point, 4 runs (4 atoms): from 2 s (432 k-points, light settings) to 9 s (432 k-points, spin-polarised, light settings) on 4 vCPUs (Intel Xeon), summing to 22 s.", "Our DFT code, r²SCAN relaxation, 2 runs (4 atoms, 4 steps): 18 s (8×8×8 k-mesh) and 33 s (14×14×14 k-mesh) on 4 vCPUs.", "Our DFT code, r²SCAN single point with band energies (4 atoms, 8×8×8 k-mesh, bands at 108 k-points): 7 s on 4 vCPUs (AMD EPYC).", "Our DFT code, r²SCAN single point with density of states (4 atoms, 12×12×12 k-mesh): 9 s on 4 vCPUs (Intel Xeon).", "Our DFT code, r²SCAN+SOC single point with density of states (4 atoms, 12×12×12 k-mesh): 25 s on 16 vCPUs (AMD EPYC).", "Together these used 13 vCPU-minutes."]}}